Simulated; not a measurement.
{"step": "CH2N* → CH2* + N*", "face": "δ-Ni₂Si(100)", "about": "Part of a network of reactions for the thermal atomic layer deposition of Ni2Si on itself. The slab was cut from the crystal at rev-vdW-DF2's lattice (a = 5.016, b = 3.715, c = 7.040 Å), and is 6.9 Å thick, with its lowest 44% of atoms held and Ni outermost. In rev-vdW-DF2 it had the lowest surface energy, by only 1 to 3%, of 57 endings of 9 low-index faces that aren't polar, each in its smallest cell, at chemical potentials midway between those of the film's equilibria with its two neighbouring solids. In rev-vdW-DF2's tests of this slab with Cl, CO and an adatom, a finer k-mesh than the energies' moved an energy of adsorption by up to 0.007 eV (0.5%), a wider cell (where the site was the same) by 0.009 eV (0.7%), and more held layers by 0.07 eV (5.0%), where the percentages are of those energies' mean size. The film is taken to be this form of the crystal, though it may grow in another, or be amorphous.", "method": "Plane-wave PAW DFT in our DFT code. rev-vdW-DF2 made the structures and vibrations, from starts that learned potentials proposed, and r²SCAN+rVV10, optB88-vdW and RPBE are single points on those structures. optB88-vdW is close kin to rev-vdW-DF2, so their agreement shows little, and RPBE has no dispersion, so it binds large fragments too weakly. A star marks what is adsorbed. Each fragment is alone in its cell on a clean face, where a film that grows is crowded and rough. Energies are electronic, with no zero-point energy unless they say so. The slab is Ni48Si24, with its lowest 32 atoms held, in a cell of 1.05 nm² by 22.5 Å, with a dipole correction. Its k-mesh is 2×2 shifted for structures and 3×3 for energies, which are extrapolated from a Gaussian smearing of 0.2 eV. Each energy had a search for lower electronic states. rev-vdW-DF2's also tested for a magnet, and the other methods have spin only where it found one. Wavenumbers are with the slab held still, so by the reduced mass the stretch of a bond to one of its atoms is too low, by up to about half where that atom is much the lighter. Reactants and products are each at their lowest found, and apart, from runs that aren't among those timed here. Atoms count as bonded within 1.22 times the sum of their covalent radii plus 0.1 Å, and hollows of different stacking aren't told apart.", "search": "The learned potential PET-MAD began 18 scans and 40 guesses with the bonds half made, and refined the lowest, which it also tried at 24 other places. Another learned potential climbed from 32 copies of the lowest tops. DFT tried 2 of the lowest paths, and a lower one may exist. Moves between sites and conformers are taken to be faster than the step. One calculator jumped between all these structures, which is the likely cause of any warning on its trajectory's energy.", "known_errors": ["Against 15 barriers of small molecules on Ru, Rh, Ir and NiAl, derived from measurements (three are those of functionals that match molecular beams, one of them RPBE), the mean absolute error was 0.41 eV (46% of the mean size) in rev-vdW-DF2, 0.50 (55%) in r²SCAN+rVV10, 0.35 (39%) in optB88-vdW and 0.16 (18%) in RPBE. On average rev-vdW-DF2 put the 7 from the gas 0.56 eV (77%) too low, the 5 splittings on the surface 0.29 eV (31%) too low and the 3 recombinations 0.28 eV (22%) too high. In rev-vdW-DF2, 29 differences between them of over 0.2 eV (0.87 on average) were 58% off, and 86% had the right sign. So rev-vdW-DF2 missed our pass mark (0.2 eV and 25%, with differences under 50% off and 85% right in sign). RPBE met it. Trends between faces are barely tested. No measured case had a halogen, a precursor or a large ligand, or was on Mo or a silicide.", "A random 162 steps were searched again on PET-MAD alone, about three times as hard and from another seed. In rev-vdW-DF2 its top was over 0.1 eV lower (about 14% of a typical barrier) in 24, and that much higher in 11. Only 10 of the lower ones were converged saddles that lead to the products, and those were at most 0.5 eV lower.", "As a test of the program alone, VASP made r²SCAN+rVV10 single points on the same structures for 1099 steps of smaller fragments without spin. Its barriers differed from our DFT code's by a mean 0.004 eV (0.6% of their mean size), and by at most 0.03."], "outcome": "The top is a saddle that was converged on DFT's forces, with a negative curvature along its mode. DFT relaxations from its two sides gave the structures before and after it. Those could stop at 0.05 eV/Å, so either may be a shelf and no true minimum.", "top_above_the_reactants_eV": {"rev-vdW-DF2": 1.39, "r²SCAN+rVV10": 1.39, "optB88-vdW": 1.41, "RPBE": 1.54, "range": "0.15 eV, 10% of their mean size (0.02 eV without RPBE)"}, "reaction_energy_eV": {"rev-vdW-DF2": 0.54, "r²SCAN+rVV10": 0.38, "optB88-vdW": 0.6, "RPBE": 0.74, "range": "0.36 eV, 64% of their mean size (0.22 eV without RPBE)", "signs": "agree"}, "rates": {"about": "By transition-state theory, at kT/h over the highest in free energy of the top and the two sides, with no tunnelling, diffusion or count of equivalent paths. Where two fragments meet, a constant is per site, and is to be multiplied by both coverages. The adsorbate's atoms vibrate harmonically on a rigid slab, with imaginary modes and those under 50 cm⁻¹ raised to that, which understates the entropy of what is loosely bound.", "°C": [200, 300, 400], "forward": {"rev-vdW-DF2_zero_point_change_to_the_top_eV": -0.06, "rev-vdW-DF2_prefactor_over_the_top_at_300_°C_per_s": "1.4e+12", "log10_rate_constant_per_s": {"rev-vdW-DF2": [-2.0, 0.5, 2.2], "r²SCAN+rVV10": [-2.0, 0.5, 2.2], "optB88-vdW": [-2.3, 0.3, 2.0], "RPBE": [-3.6, -0.9, 1.1], "range": [1.6, 1.4, 1.1], "range_without_RPBE": [0.3, 0.2, 0.2]}}, "backward": {"rev-vdW-DF2_zero_point_change_to_the_top_eV": 0.01, "rev-vdW-DF2_prefactor_over_the_top_at_300_°C_per_s": "4.6e+12", "log10_rate_constant_per_s": {"rev-vdW-DF2": [3.5, 5.1, 6.3], "r²SCAN+rVV10": [1.8, 3.7, 5.1], "optB88-vdW": [3.9, 5.4, 6.5], "RPBE": [4.0, 5.5, 6.6], "range": [2.2, 1.8, 1.5], "range_without_RPBE": [2.1, 1.7, 1.4]}}}, "in_rev-vdW-DF2": {"apart": {"CH2N*": "N to 1 Ni and 1 Si", "CH2*": "C to 1 Ni and 1 Si", "N*": "N to 3 Ni and 1 Si"}, "along_the_path": {"before": {"eV_against_the_top_on_the_structures_mesh": -1.35, "parting_C1–N4_Å": 1.35, "bonded": "C to 1 Ni; N to 2 Ni and 1 Si"}, "top": {"eV_against_the_top_on_the_structures_mesh": 0.0, "parting_C1–N4_Å": 1.99, "bonded": "C to 1 Ni and 1 Si; N to 2 Ni and 1 Si"}, "after": {"eV_against_the_top_on_the_structures_mesh": -0.41, "parting_C1–N4_Å": 2.97, "bonded": "C to 1 Ni and 1 Si; N to 2 Ni and 1 Si"}}, "at_the_top": {"bonds_to_the_slab_Å": {"C1–Si(s)": [1.98], "C1–Ni(s)": [1.99], "N4–Si(s)": [1.75], "N4–Ni(s)": [1.89, 1.9]}, "own_bonds_Å": {"C1–H2": 1.09, "C1–H3": 1.09}, "bader_charge_e": -1.76, "bader_charges_e": {"C1": -0.61, "H2": 0.07, "H3": 0.07, "N4": -1.3}, "work_function_eV": {"clean": 4.95, "with_it": 4.91}, "d_band_centre_of_the_bonded_atoms_when_clean_eV": -1.48, "largest_move_of_a_slab_atom_Å": 0.3, "wavenumbers_cm-1": "374i 207 353 468 518 595 701 875 927 1315 2998 3098", "structure_Å": "C1 0.00 0.00 1.01; H2 0.85 -0.54 1.44; H3 -0.65 0.48 1.74; N4 -0.98 -1.71 0.78; Si(s) 0.72 1.12 -0.46; Ni(s) -0.91 -0.51 -0.69; Si(s) -0.26 -2.82 -0.37; Ni(s) -2.68 -2.18 0.09"}}, "run_times": ["a search for a fragment's poses with the learned potential PET-MAD (76 atoms): 241 s on 16 vCPUs (Intel Xeon).", "a search for a step's saddles with the learned potential PET-MAD (76 atoms): 744 s on 16 vCPUs (AMD EPYC).", "rev-vdW-DF2 search for a saddle and its ends in our DFT code, with the learned potential PET-MAD choosing the steps (76 atoms): 398 s on 16 vCPUs (AMD EPYC).", "rev-vdW-DF2 relaxation of a slab in our DFT code (72 atoms): 23 s on 16 vCPUs (AMD EPYC).", "rev-vdW-DF2 single point on a slab in our DFT code, with a search for lower electronic states, 3 runs (72 to 76 atoms): 21 to 347 s each on 16 vCPUs (AMD EPYC, Intel Xeon).", "r²SCAN+rVV10 single point on a slab in our DFT code, with a search for lower electronic states, 2 runs (72 to 76 atoms): 89 to 809 s each on 16 vCPUs (AMD EPYC, Intel Xeon).", "optB88-vdW single point on a slab in our DFT code, with a search for lower electronic states, 2 runs (72 to 76 atoms): 32 to 257 s each on 16 vCPUs (AMD EPYC, Intel Xeon).", "RPBE single point on a slab in our DFT code, with a search for lower electronic states, 2 runs (72 to 76 atoms): 26 to 27 s each on 16 vCPUs (AMD EPYC).", "searches for saddles and their ends with a learned potential, and not DFT (76 atoms): 17 s on one shared H100.", "rev-vdW-DF2 force constants of an adsorbate by finite differences in our DFT code (76 atoms): 284 s on 16 vCPUs (AMD EPYC)."]}